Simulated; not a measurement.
{"formula": "CsNbOBr4", "space_group": "C2", "property": "effective masses", "method": {"name": "r²SCAN+rVV10 without spin–orbit coupling or phonons, as the bare bands' conductivity masses, averaged over each edge's carriers at 300 K", "program": "The DFT code and BoltzTraP2 26.3.1"}, "notes": ["A carrier's mass is the harmonic mean over directions.", "The distance to the next band is the least at one k-point, among the states within 0.1 eV of the edge.", "Coordinates of k are in the reciprocal axes of the conventional cell.", "The remaining notes are on the crystal's structure and ground state.", "The gap of a halide in r²SCAN+rVV10 is typically 25 to 35% too narrow, by our tests."], "caution": "Some of these results are doubtful; see the notes after them.", "values": {"electron_mass_mₑ": 3.6, "electron_masses_by_direction_mₑ": {"along c": 1.8, "along b": 5.2, "normal to the bc plane": 13}, "electron_density_of_states_mass_mₑ": 6.4, "effective_density_of_conduction_states_at_300_K_per_cm3": 4.1e+20, "conduction_bottom_at": "Γ", "distance_to_the_next_conduction_band_eV": 0.66, "hole_mass_mₑ": 3.3, "hole_masses_by_direction_mₑ": {"at 9° from [101]": 2.1, "along b": 4.3, "at 17° from [10−1]": 5.1}, "hole_density_of_states_mass_mₑ": 4.2, "effective_density_of_valence_states_at_300_K_per_cm3": 2.2e+20, "valence_top_at": "zone-boundary point k = (1, 0, −0.5)", "distance_to_the_next_valence_band_eV": 0.05}, "structure": {"cell": {"a": 12.97, "b": 4.059, "c": 8.337, "beta": 110.05}, "sites": [["Cs", "2a", 0, 0, 0], ["Nb", "2b", 0, 0.571, 0.5], ["O", "2b", 0, 1.0024, 0.5], ["Br", "4c", 0.1421, 0.4937, 0.3566], ["Br", "4c", 0.1534, 0.4975, 0.7914]], "relaxed_in": "r²SCAN+rVV10", "starting_structure": "a calculated one, made by putting other elements into a structure from the Materials Project or the Crystallography Open Database and relaxing it with the learned potential PET-OMat"}, "ground_state": {"method": "r²SCAN+rVV10", "program": "dft", "energy_above_hull_meV_per_atom": 14, "magnetic_order": "none"}, "notes_on_the_results": {"notes": ["HSE06 puts the conduction bottom at zone-boundary point k = (1, 0, 0), so the electrons' masses may differ from these.", "With spin–orbit coupling the conduction bottom is at a point near k = (0.33, 0, 0.08), so the electrons' masses may differ from these.", "The remaining notes are on the crystal's structure and ground state.", "The crystal's strongest bonds, judged by their lengths, formed layers before its relaxation, and now form a three-dimensional network."], "on_the_method": {"known_error": "We have no test on bands as narrow as its electrons' and holes', whose masses depend strongly on the functional, and whose real carriers often hop as small polarons."}}, "run_times": {"this_property": ["r²SCAN+rVV10 single point with band energies, 2 runs (7 atoms, 60 k-points): 8 s (bands at 1 k-point) and 17 s (bands at 72 k-points) on 4 vCPUs (Intel Xeon).", "r²SCAN+rVV10 single point with band energies, 4 runs (7 atoms, 60 k-points): from 7 s (bands at 301 k-points) to 13 s (bands at 320 k-points) on 16 vCPUs, summing to 41 s.", "BoltzTraP2, band interpolation and Boltzmann transport (7 atoms, 5 bands, 604 irreducible k-points): 7 s on 4 vCPUs (Intel Xeon).", "Together these used 13 vCPU-minutes."]}}